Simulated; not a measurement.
{"formula": "NiGa2SnO6", "space_group": "R3", "property": "surface energy and band edges", "of": {"face": "(1 0 -1 4)", "terminations": ["half a plane of O, with 2 O at 0.89 Å and 2 Ga at 1.19 Å beneath it as cut", "half a plane of O, with 2 O at 0.74 Å and NiSn at 1.08 Å beneath it as cut"]}, "method": {"name": "r²SCAN+U (U = 2.4 eV on Ni) on a slab", "program": "dft"}, "notes": ["The cut leaves half of one plane on each side, and a face that ends in a whole plane can have very different values.", "The cut breaks 10.5 Ga–O (1.93 to 2.14 Å), 7.8 Ni–O (2.06 to 2.11 Å) and 2.6 Sn–O (2.11 Å) bonds per nm², for the two new faces together.", "The slab's two sides differ, so its energy and stress are their means, and any pair of numbers is in the order of the terminations.", "With a U, the d or f electrons at a face may have several states, and no other was sought.", "The slab is bare and stoichiometric. A learned potential (PET-OMat) chose its cut.", "The values leave out spin–orbit coupling.", "The remaining notes are on the crystal's structure and ground state.", "In our tests on oxides of divalent Mn or Ni, the gap in r²SCAN with a U was mostly too narrow, by up to 1.8 eV.", "r²SCAN+U can choose the wrong magnetic order, or give one to a crystal that really has none."], "caution": "Some of these results are doubtful; see the notes after them.", "values": {"mean_surface_energy_J_per_m2": null, "ionisation_energy_eV": null, "electron_affinity_eV": null}, "structure": {"cell": {"a": 5.116, "c": 13.731}, "sites": [["Ni", "3a", 0, 0, 0], ["Ga", "3a", 0, 0, 0.2107], ["Ga", "3a", 0, 0, 0.7065], ["Sn", "3a", 0, 0, 0.4978], ["O", "9b", 0.0384, 0.3548, 0.7702], ["O", "9b", 0.0421, 0.6845, 0.2697]], "relaxed_in": "r²SCAN+U (U = 2.4 eV on Ni)", "starting_structure": "a calculated one from the Alexandria database", "slab": {"atoms": 120, "thickness_A": 16.3, "surface_cell": {"a": 5.12, "b": 14.95, "gamma": 90.0}}}, "ground_state": {"method": "r²SCAN+U", "program": "dft", "energy_above_hull_meV_per_atom": 76, "magnetic_order": "antiferromagnetic"}, "notes_on_the_results": {"notes": ["As cut, the slab has an electric field inside, from a polar cut or from charge that passes between its sides, and it wasn't relaxed. Another termination of this face needn't have one. Such a field tilts a slab's levels, and makes its energy depend on its thickness. So its figures are unreliable, and none is given as a value."], "on_the_method": {"known_error": "None applies, since it gives no value."}}, "run_times": {"this_property": ["The learned potential PET-OMat, first guess at the structure, which DFT may not use (20 atoms): 9 s on 4 vCPUs (AMD EPYC).", "The learned potential PET-OMat, screening and relaxations of candidate slabs, 8 runs: from 12 s (at most 96 atoms) to 5.9 min (at most 200 atoms, 7 faces) on 16 vCPUs, summing to 18 min.", "r²SCAN+U single point, 19 runs (spin-polarised): from 26 s (60 atoms, 16 k-points, cell with vacuum) to 17 min (120 atoms, 44 k-points, cell with vacuum) on 16 vCPUs, summing to 75 min.", "r²SCAN+U single point, 5 runs (20 atoms, spin-polarised): from 51 s (48 k-points) to 94 s (90 k-points) on 4 vCPUs (Intel Xeon), summing to 5.8 min.", "r²SCAN+U single point (180 atoms, 33 k-points, spin-polarised, cell with vacuum): 34 min on 32 vCPUs (Intel Xeon).", "r²SCAN+U relaxation in a fixed cell, 2 runs (4 k-points, spin-polarised, cell with vacuum, 6 steps): 83 s (80 atoms) and 3.3 min (120 atoms) on 16 vCPUs.", "r²SCAN+U single point with band energies (120 atoms, 9 k-points, bands at 17 k-points, spin-polarised, cell with vacuum): 10 min on 16 vCPUs (Intel Xeon).", "r²SCAN+U single point with band energies (20 atoms, 32 k-points, bands at 1 k-point, spin-polarised): 22 s on 4 vCPUs (Intel Xeon).", "HSE06 single point with band energies (20 atoms, 32 k-points, bands at 2 k-points, spin-polarised): 87 s on 16 vCPUs (AMD EPYC).", "HSE06 single point (80 atoms, 4 k-points, spin-polarised, cell with vacuum): 3.8 min on 16 vCPUs (AMD EPYC).", "Together these used 49 vCPU-hours.", "These runs were for 7 cuts of its faces together."]}}